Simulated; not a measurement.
{"material": "amorphous Ta₇₄Hf₂₆ oxide", "family": "amorphous high-κ oxides", "design": {"base": "Ta", "second": "Hf", "second_percent": 26, "third": null, "third_percent": 0, "fourth": null, "fourth_percent": 0, "nitrogen": 0}, "nominal_atomic_percent": {"Hf": 7.72, "O": 70.33, "Ta": 21.96}, "method": "One cell of this glass, which learned potentials quenched from the melt and DFT then relaxed. One cell's values scatter about the glass's. Springs kept the hot anions from pairing. So fast a quench leaves more disorder than a real glass has, and the composition may really crystallise or unmix. VASP then calculated the cells in r²SCAN+rVV10 at one k-point, without spin. A cell counts as relaxed if no force is over 0.15 eV/Å. A learned potential proposes how the ions follow a strain or a field, and directions in which it slides are pinned. That can leave one cell's modulus a fifth too high. The moduli are Voigt's averages, an upper bound. Neighbours are counted within 1.32 times the cation's usual distance to its three nearest anions, and their means are over the cations. The mean bond length averages each kind of bond's median. The formation energy is from the elements' crystals and molecules, whose runs had their own cutoff and k-meshes, with no correction. The electrons' responses are plain r²SCAN's. The spectrum is of independent electrons on a finer mesh, with the empty bands raised by HSE06's shift. Tauc's line is fitted where α is 30,000 to 200,000 per cm, and no gap is given where it ends well below the cells' lowest transitions. The index is at 633 nm, from ε∞ in a finite field, with that spectrum's dispersion.", "check_against_measurements": {"summary": "Against measurements on dense films and bulk glasses of oxides and oxynitrides, this method's mean error, and its root-mean-square error in a change, were: density 1% low and 5% (45 cases); Young's modulus 18% low and 21% (29 cases); index 1% high and 3% (34 cases); dielectric constant κ 3% low and 37% (76 cases); Tauc gap 13% low and 23% (31 cases, and 1 with no value). Over amorphous materials of all sorts, they were 1% high and 2% for 50 bond lengths, and 1% high and 13% for 53 coordination numbers. No formation energy or thermal conductivity was compared.", "properties": {"density": {"bar": "met", "least_change_taken_as_resolved": "12%"}, "Young's modulus": {"bar": "missed, with an error in a change of 21% (23% among films), against a bar of 11% and 64% for predicting no change", "least_change_taken_as_resolved": "26%"}, "refractive index": {"bar": "missed, with an error in a change of 4.1% among films, against a bar of 3.5% and 19% for predicting no change", "least_change_taken_as_resolved": "7%"}, "dielectric constant κ": {"bar": "missed, with an error in a change of 37% (45% among films), against a bar of 15% and 90% for predicting no change", "least_change_taken_as_resolved": "57%"}, "Tauc gap": {"bar": "missed, with an error in a change of 23%, against a bar of 9% and 39% for predicting no change", "least_change_taken_as_resolved": "26%"}, "mean bond length": {"bar": "missed, with an error in a change of 2.7% among films, against a bar of 2% and 22% for predicting no change", "least_change_taken_as_resolved": "4%"}, "mean coordination number": {"bar": "missed, with an error in a change of 13% (15% among films), against a bar of 10% and 69% for predicting no change", "least_change_taken_as_resolved": "17%"}}}, "atoms_in_the_cell": {"Hf": 8, "O": 71, "Ta": 22}, "density_g_per_cm3": 8.002, "youngs_modulus_gpa": 108.533, "mean_coordination": 5.933, "mean_bond_length_angstrom": 2.004, "formation_energy_ev_per_atom": -3.194, "static_dielectric_constant": 19.643, "refractive_index": 2.106, "tauc_gap_ev": 4.555, "bulk_modulus_gpa": 73.515, "shear_modulus_gpa": 43.277, "electronic_dielectric_constant": 4.264, "hse06_gap_between_levels_at_gamma_ev": 4.517, "failures": [], "structure_from_the_learned_potential": {"cubic_cell_side_angstrom": 11.104, "positions_angstrom": {"Hf": [[7.983, 3.617, 0.784], [9.325, 7.682, 8.396], [3.776, 8.713, 6.492], [2.225, 1.0, 6.716], [0.044, 8.447, 5.927], [8.75, 6.762, 0.386], [0.118, 3.117, 1.133], [5.358, 0.128, 6.897]], "O": [[9.709, 6.188, 9.683], [0.041, 10.339, 2.607], [6.944, 5.441, 4.822], [7.561, 5.237, 10.605], [0.129, 6.964, 7.36], [2.224, 3.545, 4.273], [10.036, 3.723, 8.31], [2.365, 9.277, 2.863], [0.938, 0.029, 7.96], [3.557, 7.54, 4.768], [5.841, 8.711, 10.124], [0.581, 2.057, 6.017], [2.057, 3.712, 1.535], [5.64, 9.288, 7.512], [6.86, 11.045, 5.445], [6.387, 2.378, 0.672], [1.636, 4.622, 8.315], [6.531, 2.554, 5.48], [3.803, 2.274, 10.826], [5.05, 8.77, 2.721], [9.076, 8.711, 6.463], [6.183, 7.913, 4.946], [1.376, 7.817, 10.073], [4.308, 3.691, 8.498], [10.797, 9.086, 8.522], [3.471, 10.616, 7.475], [10.055, 1.019, 9.352], [11.04, 4.446, 2.872], [6.385, 1.549, 7.94], [7.428, 8.116, 1.233], [4.692, 4.542, 5.828], [4.76, 6.918, 6.895], [10.696, 10.317, 5.272], [2.627, 5.171, 10.631], [4.743, 6.309, 9.591], [4.479, 2.923, 2.491], [1.038, 2.865, 10.409], [5.977, 0.553, 3.092], [8.779, 0.515, 7.03], [9.594, 6.268, 4.127], [9.313, 2.283, 1.679], [1.723, 10.546, 10.229], [8.613, 8.45, 10.209], [10.457, 7.064, 1.489], [6.927, 4.251, 7.755], [8.047, 9.48, 3.971], [1.782, 8.931, 6.724], [9.901, 4.288, 0.316], [9.409, 3.441, 4.666], [0.412, 4.766, 5.642], [0.612, 7.7, 4.254], [3.102, 0.677, 1.936], [9.164, 5.742, 7.316], [4.621, 10.083, 5.205], [4.166, 1.79, 6.524], [7.604, 10.864, 9.664], [5.686, 10.867, 0.598], [8.557, 10.645, 1.123], [7.354, 3.247, 2.957], [0.077, 0.997, 0.605], [7.344, 6.948, 8.413], [4.497, 5.784, 3.279], [8.1, 2.873, 9.734], [3.348, 8.243, 8.685], [8.163, 5.372, 2.009], [2.078, 6.186, 2.673], [2.261, 0.302, 4.775], [0.475, 1.766, 3.091], [8.89, 0.794, 3.883], [2.177, 1.989, 8.546], [3.574, 7.555, 0.857]], "Ta": [[6.146, 9.565, 4.053], [7.135, 9.584, 0.101], [1.524, 9.294, 8.783], [0.242, 3.118, 4.58], [0.767, 1.034, 9.712], [8.39, 4.873, 3.847], [3.397, 7.779, 2.781], [9.851, 0.45, 2.003], [0.035, 5.049, 7.433], [2.806, 3.527, 9.621], [8.238, 1.182, 8.765], [5.664, 7.621, 8.605], [5.473, 3.288, 7.035], [4.844, 1.441, 1.091], [8.443, 4.724, 8.858], [7.157, 1.692, 3.981], [1.773, 0.055, 3.041], [3.19, 4.205, 2.858], [5.184, 6.226, 5.064], [8.866, 10.4, 5.535], [3.053, 6.951, 10.299], [0.116, 6.374, 2.996]]}}, "structure_relaxed_by_dft": {"cubic_cell_side_angstrom": 11.074, "positions_angstrom": {"Hf": [[7.944, 3.624, 0.782], [9.304, 7.671, 8.34], [3.773, 8.682, 6.47], [2.211, 0.997, 6.706], [0.05, 8.448, 5.91], [8.804, 6.701, 0.383], [0.108, 3.153, 1.128], [5.354, 0.115, 6.888]], "O": [[9.715, 6.163, 9.615], [0.04, 10.284, 2.558], [6.921, 5.422, 4.807], [7.546, 5.248, 10.569], [0.11, 6.962, 7.316], [2.216, 3.5, 4.291], [9.976, 3.703, 8.253], [2.379, 9.244, 2.873], [0.932, 0.023, 7.951], [3.55, 7.501, 4.761], [5.83, 8.668, 10.112], [0.556, 2.05, 6.047], [2.056, 3.664, 1.577], [5.637, 9.26, 7.499], [6.839, 11.051, 5.386], [6.349, 2.39, 0.669], [1.636, 4.643, 8.331], [6.481, 2.581, 5.439], [3.781, 2.258, 10.818], [5.056, 8.7, 2.692], [9.042, 8.724, 6.446], [6.171, 7.902, 4.964], [1.351, 7.776, 10.022], [4.28, 3.689, 8.48], [10.77, 9.07, 8.48], [3.463, 10.582, 7.455], [10.021, 1.033, 9.344], [10.972, 4.429, 2.891], [6.354, 1.578, 7.915], [7.464, 8.066, 1.242], [4.619, 4.517, 5.783], [4.761, 6.885, 6.879], [10.682, 10.31, 5.226], [2.616, 5.133, 10.673], [4.712, 6.262, 9.56], [4.491, 2.88, 2.532], [1.009, 2.889, 10.378], [5.927, 0.563, 3.031], [8.738, 0.546, 6.995], [9.571, 6.285, 4.151], [9.293, 2.281, 1.578], [1.75, 10.516, 10.211], [8.613, 8.417, 10.169], [10.481, 7.08, 1.501], [6.883, 4.264, 7.7], [8.034, 9.457, 3.953], [1.787, 8.918, 6.696], [9.877, 4.395, 0.36], [9.376, 3.422, 4.691], [0.428, 4.771, 5.631], [0.652, 7.696, 4.252], [3.102, 0.659, 1.933], [9.132, 5.741, 7.259], [4.621, 10.06, 5.191], [4.146, 1.772, 6.506], [7.579, 10.837, 9.611], [5.69, 10.818, 0.583], [8.532, 10.629, 1.107], [7.384, 3.24, 2.93], [0.132, 1.004, 0.616], [7.332, 6.897, 8.414], [4.501, 5.776, 3.242], [8.066, 2.894, 9.723], [3.337, 8.209, 8.645], [8.134, 5.387, 2.009], [2.074, 6.137, 2.691], [2.243, 0.289, 4.767], [0.435, 1.747, 3.104], [8.853, 0.806, 3.834], [2.165, 1.985, 8.538], [3.538, 7.54, 0.842]], "Ta": [[6.127, 9.521, 4.028], [7.166, 9.516, 0.094], [1.54, 9.276, 8.756], [0.239, 3.104, 4.591], [0.768, 1.033, 9.712], [8.387, 4.867, 3.844], [3.392, 7.724, 2.764], [9.83, 0.456, 2.005], [0.038, 5.041, 7.431], [2.803, 3.498, 9.648], [8.214, 1.203, 8.736], [5.644, 7.581, 8.594], [5.422, 3.274, 7.016], [4.854, 1.386, 1.116], [8.389, 4.737, 8.808], [7.102, 1.69, 3.957], [1.759, 0.038, 3.027], [3.206, 4.168, 2.888], [5.164, 6.195, 5.053], [8.849, 10.401, 5.5], [3.019, 6.902, 10.265], [0.12, 6.364, 3.02]]}}, "run_times": ["melt and quench on the learned potential PET-MAD-S 1.6 (with VASP's single points, to correct its pressure), 6 runs (98 to 101 atoms): 5,950 to 6,920 s each on 4 vCPUs (AMD EPYC).", "r²SCAN+rVV10 relaxation in VASP, 6 runs (98 to 101 atoms): 544 to 2,208 s each on 16 vCPUs (AMD EPYC, Intel Xeon).", "r²SCAN response to a field in VASP, 4 runs (98 to 101 atoms): 1,351 to 2,554 s each on 16 vCPUs (AMD EPYC, Intel Xeon).", "r²SCAN+rVV10 force constants in VASP, 4 runs (98 to 101 atoms): 688 to 863 s each on 16 vCPUs (AMD EPYC).", "r²SCAN+rVV10 elastic constants in VASP, 6 runs (98 to 101 atoms): 892 to 2,229 s each on 16 vCPUs (AMD EPYC, Intel Xeon).", "HSE06 levels in VASP, 4 runs (98 to 101 atoms): 220 to 364 s each on 16 vCPUs (AMD EPYC, Intel Xeon).", "r²SCAN optical spectrum in VASP, 4 runs (98 to 101 atoms): 590 to 895 s each on 16 vCPUs (AMD EPYC)."]}